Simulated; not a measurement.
{"series": "Capture at the levels of Si_Hf–Ta_Hf in Hf₀.₅Zr₀.₅O₂ in hafnia's polar orthorhombic form, with Hf and Zr in alternate (001) planes", "what_changes": "the charge", "about": "These values are gathered from the members' own records, and the series may have further members that aren't given here. A pair of members is compared in the methods that have both. The methods disagree on it if two put it in opposite orders, each by more than any stated margin, and it's otherwise too close to tell if one is within that margin. Signs are counted likewise. A percentage is null where the mean size is within the margin. Agreement between methods doesn't show that they're right.", "quantities": [{"quantity": "the level above the valence band, in eV", "methods_and_checks": ["DFT, in supercells of 120 to 224 sites, with the screened hybrid HSE06, r²SCAN with 1/ε∞ of exact exchange (DD-r²SCAN), the middle-range hybrid HISS and plain r²SCAN. Each has its own band edges and its own curves, along the line between the two charges' minima. A small v is a vacancy. HSE06's levels passed their lab check, missing 55 measured ones, mostly in Si, Ge and GaN, by 0.13 eV on average (10% of the gap), while HISS's and r²SCAN's failed it. HSE06's differences within a host missed by 0.14 eV, nearly their own mean size, its only three in oxides were about 0.4 eV too shallow, and no gate oxide or silicon nitride was checked."], "members": [{"member": "(+1/0)", "note": "0 is never the stable charge.", "HSE06": 4.89, "DD-r²SCAN": 5.23, "HISS": 5.43, "r²SCAN": 4.15}, {"member": "(-1/-2)", "HSE06": 5.13, "DD-r²SCAN": 5.48, "HISS": 5.7, "r²SCAN": 4.36}, {"member": "(-2/-3)", "note": "-3 is never the stable charge. Its own record has further notes. It's outside the gap in r²SCAN.", "HSE06": 5.37, "DD-r²SCAN": 5.84, "HISS": 6.31, "r²SCAN": 4.5}], "agreement": {"margin": 0.03, "all methods": {"on_each_member's_sign": {"disagree": 0}, "on_each_pair's_order": {"disagree": 0}}, "DD-r²SCAN against HSE06": {"on_each_member's_sign": {"disagree": 0}, "on_each_pair's_order": {"disagree": 0}, "mean_difference": 0.387, "mean_absolute_difference_as_percent_of_the_mean_size": 7.5, "mean_absolute_difference_in_changes_between_members_as_percent_of_their_mean_size": 27.1}, "HISS against HSE06": {"on_each_member's_sign": {"disagree": 0}, "on_each_pair's_order": {"disagree": 0}, "mean_difference": 0.683, "mean_absolute_difference_as_percent_of_the_mean_size": 13.3, "mean_absolute_difference_in_changes_between_members_as_percent_of_their_mean_size": 83.3}, "r²SCAN against HSE06": {"on_each_member's_sign": {"disagree": 0}, "on_each_pair's_order": {"disagree": 0}, "mean_difference": -0.793, "mean_absolute_difference_as_percent_of_the_mean_size": 15.5, "mean_absolute_difference_in_changes_between_members_as_percent_of_their_mean_size": 27.1}}}, {"quantity": "the mean of the two charges' relaxation energies, in eV", "methods_and_checks": ["DFT, in supercells of 120 to 224 sites, with the screened hybrid HSE06, r²SCAN with 1/ε∞ of exact exchange (DD-r²SCAN), the middle-range hybrid HISS and plain r²SCAN. Each has its own band edges and its own curves, along the line between the two charges' minima. A small v is a vacancy. These missed their lab check: 20 in HSE06, mostly in GaN, were too large by 0.17 eV on average (53% of their mean), as an offset and not a factor, though changes within a host were good to 28%."], "members": [{"member": "(+1/0)", "note": "0 is never the stable charge. r²SCAN's rests on an extended curve.", "HSE06": 0.85, "DD-r²SCAN": 0.91, "HISS": 0.98, "r²SCAN": 0.7}, {"member": "(-1/-2)", "note": "r²SCAN's rests on an extended curve.", "HSE06": 0.78, "DD-r²SCAN": 0.85, "HISS": 0.95, "r²SCAN": 0.62}, {"member": "(-2/-3)", "note": "-3 is never the stable charge. Its own record has further notes.", "HSE06": 0.98, "DD-r²SCAN": 1.04, "HISS": 1.14, "r²SCAN": 0.78}], "agreement": {"margin": 0.03, "all methods": {"on_each_member's_sign": {"disagree": 0}, "on_each_pair's_order": {"disagree": 0}}, "DD-r²SCAN against HSE06": {"on_each_member's_sign": {"disagree": 0}, "on_each_pair's_order": {"disagree": 0}, "mean_difference": 0.0633, "mean_absolute_difference_as_percent_of_the_mean_size": 7.3, "mean_absolute_difference_in_changes_between_members_as_percent_of_their_mean_size": 5.0}, "HISS against HSE06": {"on_each_member's_sign": {"disagree": 0}, "on_each_pair's_order": {"disagree": 0}, "mean_difference": 0.153, "mean_absolute_difference_as_percent_of_the_mean_size": 17.6, "mean_absolute_difference_in_changes_between_members_as_percent_of_their_mean_size": 20.0}, "r²SCAN against HSE06": {"on_each_member's_sign": {"disagree": 0}, "on_each_pair's_order": {"disagree": 0}, "mean_difference": -0.17, "mean_absolute_difference_as_percent_of_the_mean_size": 19.5, "mean_absolute_difference_in_changes_between_members_as_percent_of_their_mean_size": 25.0}}}, {"quantity": "the classical barrier to capturing an electron, in eV, where the level is in the gap and the curves give one under 2.5", "methods_and_checks": ["DFT, in supercells of 120 to 224 sites, with the screened hybrid HSE06, r²SCAN with 1/ε∞ of exact exchange (DD-r²SCAN), the middle-range hybrid HISS and plain r²SCAN. Each has its own band edges and its own curves, along the line between the two charges' minima. A small v is a vacancy. These missed their lab check: half of 16 in HSE06 were 0.12 to 2.3 eV where the measured activation energy is under 0.09, so a high one doesn't show that the real capture is slow."], "members": [{"member": "(+1/0)", "note": "0 is never the stable charge. DD-r²SCAN's, HISS's and r²SCAN's rest on an extended curve.", "HSE06": 0.0, "DD-r²SCAN": 0.02, "HISS": 0.0, "r²SCAN": 0.05}, {"member": "(-1/-2)", "note": "DD-r²SCAN's rests on an extended curve.", "HSE06": 0.02, "DD-r²SCAN": 0.0, "HISS": 0.0}, {"member": "(-2/-3)", "note": "-3 is never the stable charge. Its own record has further notes."}]}]}